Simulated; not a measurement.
{"formula": "Cs2SrCd2Te4", "space_group": "C2/m", "property": "Bader charges", "method": {"name": "r²SCAN+rVV10, with Bader's analysis of the density", "program": "our DFT code", "known_error": "In our tests on over 100 crystals, our DFT code's and VASP's mean charges of an element differed by 0.01 e in the median, and by about 0.3 e at most, in perchlorates, where our DFT code's match a calculation with all the electrons."}, "notes": ["Sites are numbered by element in the order of the structure's list, and are given only where an element's atoms differ by 0.05 e or more.", "A Bader charge is not an oxidation state: in a salt it's usually smaller, and in an alloy it also counts how the atoms share the space.", "Our own script averages the atoms' charges, and gives any maximum of the density on a bond between two like atoms of a non-metal or metalloid to those atoms.", "The values leave out spin–orbit coupling.", "The remaining notes are on the crystal's structure and ground state.", "The gap in r²SCAN+rVV10 is typically 20 to 30% too narrow, by our tests.", "With spin–orbit coupling a gap in r²SCAN+rVV10 is usually too narrow, so it needn't be nearer the real one than the gap without."], "values": {"mean_charges_e": {"Cs": 0.77, "Sr": 1.47, "Cd": 0.54, "Te": -1.03}, "charges_of_unlike_sites_e": {"Te1": -0.92, "Te2": -1.14}, "mean_basin_volumes_Å3": {"Cs": 40.5, "Sr": 20.4, "Cd": 23.4, "Te": 50.0}}, "structure": {"cell": {"a": 17.661, "b": 4.684, "c": 8.993, "beta": 108.89}, "sites": [["Cs", "4i", 0.1274, 0, 0.5516], ["Sr", "2a", 0, 0, 0], ["Cd", "4i", 0.3302, 0, 0.0252], ["Te", "4i", 0.205, 0, 0.1768], ["Te", "4i", 0.4822, 0, 0.2443]], "relaxed_in": "r²SCAN+rVV10", "starting_structure": "a calculated one from the Alexandria database"}, "ground_state": {"method": "r²SCAN+rVV10", "program": "our DFT code", "energy_above_hull_meV_per_atom": 0, "magnetic_order": "none"}, "run_times": {"this_property": ["Our DFT code, r²SCAN+rVV10 single point with Bader charges (9 atoms, 135 k-points): 14 s on 16 vCPUs (Intel Xeon)."]}}